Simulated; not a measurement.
{"material": "amorphous Zr₃₈Nb₃₃Hf₂₉ oxide", "nominal_atomic_percent": {"Hf": 9.16, "Nb": 10.43, "O": 68.4, "Zr": 12.01}, "how_its_cells_were_made": "The learned potential PET-MAD-S 1.6 cooled 6 melts of about 99 atoms (starting temperature 4200 to 4500 K) at 93 to 99 K/ps, with its pressure corrected to DFT's, to 45% of their starting temperature, and then to 300 K in a few ps. VASP, in r²SCAN+rVV10 without spin, then relaxed each glass's atoms and volume at 0 K. Springs kept the hot anions from pairing. So fast a quench leaves more disorder than a real glass has, and the composition may really crystallise or unmix.", "cell": "Number 5 of 6. One cell's values scatter about the glass's.", "atoms_in_the_cell": {"Hf": 9, "Nb": 12, "O": 70, "Zr": 11}, "structure": {"method": "A learned potential's quench, last relaxed in r²SCAN+rVV10 by our DFT code.", "cubic_cell_side_angstrom": 11.019, "positions_angstrom": {"Hf": [[3.73, 2.68, 5.82], [8.53, 3.03, 4.92], [2.47, 5.21, 4.05], [8.38, 7.06, 0.18], [3.71, 9.2, 10.84], [8.07, 6.21, 3.64], [6.93, 3.88, 1.69], [5.95, 1.23, 3.56], [5.15, 6.89, 1.79]], "Nb": [[10.7, 7.14, 5.87], [10.9, 1.14, 8.83], [1.43, 9.28, 2.69], [3.72, 8.48, 4.87], [5.13, 1.43, 0.47], [10.28, 4.23, 1.85], [3.02, 6.48, 8.14], [1.54, 9.28, 7.9], [5.98, 7.59, 8.43], [10.26, 0.77, 2.67], [6.29, 1.94, 7.5], [0.05, 6.11, 9.53]], "O": [[6.94, 0.36, 0.11], [4.2, 4.17, 4.52], [0.28, 10.62, 1.48], [4.64, 1.13, 7.16], [3.46, 5.57, 2.29], [2.41, 2.58, 7.46], [8.66, 0.38, 2.04], [5.35, 3.7, 6.66], [9.65, 7.34, 4.36], [5.34, 2.62, 2.08], [4.85, 6.65, 7.07], [6.23, 5.43, 0.41], [5.25, 0.17, 1.95], [9.82, 1.42, 4.5], [0.07, 1.53, 6.92], [3.59, 2.26, 10.98], [5.45, 8.83, 0.76], [9.77, 0.27, 10.22], [3.49, 7.34, 0.62], [8.81, 9.04, 0.69], [2.5, 9.75, 4.3], [7.45, 2.64, 3.26], [4.3, 5.59, 9.29], [4.32, 1.35, 4.54], [6.87, 8.8, 7.45], [2.52, 10.78, 7.83], [8.73, 5.63, 1.68], [0.05, 10.35, 3.86], [2.81, 8.18, 6.84], [6.88, 10.33, 3.67], [0.74, 5.67, 5.46], [10.82, 10.28, 8.02], [8.79, 3.22, 0.85], [1.39, 1.45, 9.76], [6.24, 5.37, 3.07], [7.08, 1.78, 5.71], [8.73, 10.1, 5.87], [6.48, 2.87, 10.94], [10.94, 2.44, 2.07], [9.76, 2.57, 9.11], [4.32, 0.01, 10.19], [11.0, 4.73, 8.28], [0.06, 5.32, 0.37], [1.83, 7.46, 3.26], [1.6, 9.24, 9.86], [9.73, 3.68, 6.41], [6.85, 7.26, 4.95], [6.89, 5.77, 8.22], [0.42, 8.91, 6.09], [0.93, 4.95, 2.62], [9.44, 4.41, 3.59], [7.55, 4.82, 5.33], [3.68, 6.52, 4.96], [0.97, 7.2, 8.09], [7.42, 3.35, 8.55], [9.05, 5.52, 9.8], [10.08, 7.72, 10.01], [4.27, 8.25, 9.09], [6.95, 7.65, 10.02], [1.92, 6.1, 10.02], [5.02, 9.52, 5.65], [7.26, 7.62, 2.09], [4.69, 8.13, 3.29], [2.52, 5.08, 7.17], [2.74, 9.82, 1.56], [9.44, 6.62, 7.09], [1.88, 3.35, 4.98], [5.01, 2.67, 8.99], [7.35, 0.85, 8.53], [0.6, 8.09, 1.21]], "Zr": [[1.82, 6.36, 1.23], [8.18, 1.76, 10.24], [6.99, 9.18, 5.4], [5.52, 5.41, 5.48], [8.76, 4.79, 7.92], [0.81, 3.64, 6.64], [5.86, 4.48, 9.55], [3.32, 1.46, 8.96], [10.65, 9.48, 10.91], [10.46, 10.81, 5.82], [7.01, 9.83, 1.6]]}}, "density": {"method": "The volume that VASP's r²SCAN+rVV10 gave after the learned potential's quench.", "known_error": "It was 4% from the measured density (root mean square) in 45 oxide glasses and dense films.", "g_per_cm3": 6.01}, "thermal_conductivity": {"method": "Calculated by the harmonic theory of Allen and Feldman, in r²SCAN+rVV10 without spin, by our plane-wave PAW DFT code. That relaxed the cell's atoms again at its volume, to 0.003 eV/Å, and found its force constants by perturbation theory, at 500 eV and Γ. They were interpolated to 4×4×4 wavevectors, with the long-ranged forces of the Born charges. A mode's diffusivity sums its couplings to the others by the heat flux, and we gave that sum's delta function a Gaussian's standard deviation of 1.1 meV, which is four spacings of the lower half of the modes. The modes have Bose–Einstein statistics, and the structure is frozen at every temperature. Anharmonicity, the long free paths of sound waves, any electrons' heat and a film's interfaces are left out.", "known_error": "It usually reads low, and it failed its check on films. For about 55 bulk oxide glasses at room temperature, it gave a median 0.8 of the measured value, and 0.65 to 1.1 for eight in ten. About a quarter of those were measured as diffusivities, which we multiplied by our own heat capacities. For 19 oxide and nitride films the median was 0.8 too, but that range was 0.5 to 1.6, and it predicted the changes between one laboratory's films no better than assuming none. In–Zn and In–Ga–Zn oxides read 0.45 to 0.75, and no oxide of Hf or Zr could be checked. Other temperatures are nearly unchecked, and the cold values can be much lower still, as Si₃N₄'s was at 100 K.", "at_300_k_w_per_m_k": 0.828, "along_x_y_and_z_at_300_k_w_per_m_k": [0.902, 0.745, 0.838], "by_temperature_w_per_m_k": {"100 K": 0.399, "150 K": 0.558, "200 K": 0.677, "250 K": 0.765, "300 K": 0.828, "400 K": 0.909, "500 K": 0.955, "600 K": 0.983}}, "dielectric_response": {"method": "Perturbation theory in r²SCAN+rVV10 by our DFT code, on a shifted 2×2×2 mesh, with the ions' part from the harmonic modes at Γ. One soft mode can dominate that part in a cell.", "known_error": "These weren't themselves checked against measurements. In 356 oxide cells both constants were a median 2% above those of a method in VASP, whose static constant erred by about 25% against measured oxides. That one was 1.6 to 1.8 times too high for five of nine films with much La or Zr, and only 0.4 to 0.6 of the four highest measured constants, those of Nb₂O₅, SrTa₂O₆, LaLuO₃ and a bismuth borate.", "electronic_dielectric_constant": 4.53, "static_dielectric_constant": 21.0, "mean_born_charges_e": {"Hf": 5.11, "Nb": 5.59, "O": -2.46, "Zr": 5.39}}, "run_times": ["r²SCAN+rVV10 relaxation, perturbation theory with a field and Allen–Feldman sums in our DFT code (102 atoms): 789 s on 16 vCPUs (AMD EPYC)."]}